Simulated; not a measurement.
{"reaction": "TaCl5(PH3) → TaCl5 + PH3", "what": "Loss of PH3 from pentachloro(phosphine)tantalum as a neutral molecule, in the gas", "ligands": {"PH3": "phosphine"}, "about": "Each species is calculated as one uncharged molecule in vacuum, in its lowest form found, whatever its form in a real solid, liquid or vapour. Molecules are chosen to fill series, and some have never been made.", "series": ["Loss of PH3 from MCl5(PH3) as a neutral molecule, in the gas", "Loss of L from TaCl5L as a neutral molecule, in the gas"], "method": {"program": "The DFT code, in Gaussian basis sets, with all electrons and scalar relativity (X2C).", "structures": "Shapes, conformers and spins were searched with the learned potential OrbMol-v2. The lowest few of each spin were then relaxed in PBE0-D3(BJ), which also gave the harmonic vibrations. That used x2c-TZVPPall on C and H, and the energies' basis on other atoms.", "energies": "Single points on those structures, each with a search for lower electronic states, in x2c-TZVPPall (quadruple zeta from K on) with added diffuse functions, and with no counterpoise correction. Open shells are unrestricted, and so is a singlet where that lowers it. Each species has the spin that is lowest in ωB97M-V, which is the main method. ωB97M(2) is a double hybrid.", "CCSD(T)": "On restricted Hartree–Fock orbitals, in x2c-TZVPPall, plus MP2's change on going to x2c-QZVPPall with added diffuse functions. Hf to Hg instead have cc-pwCVTZ-PP and cc-pwCVQZ-PP, with core potentials. The valence is correlated, with any shells just under it, and the rest is frozen. It isn't extrapolated to a complete basis.", "thermal_terms": "An ideal gas at 1 bar, of rigid rotors with PBE0-D3(BJ)'s unscaled harmonic vibrations. The entropy of modes under about 100 cm⁻¹ is damped by Grimme's formula. Only one conformer counts, so entropies and free energies of floppy molecules are rough. All the methods share these terms, and the spin–orbit shift.", "charges_and_bond_orders": "Intrinsic charges and spin populations come from the DFT code's own form of intrinsic atomic orbitals, and bond orders are Wiberg–Mayer indices in similar orbitals.", "spin_orbit_coupling": "Its shift is that of self-consistent two-component PBE0, in a triple-zeta basis with spin–orbit core potentials on heavy atoms. A light degenerate radical has its first-order lowering instead, and a free F, Cl or Br atom has its hydride's shift plus that lowering (an atom's from the DFT code's built-in PBE atom)."}, "check_against_measurements": "This reaction counts as unchecked, as the check had too few cases like it. On 25 measured binding enthalpies of neutral ligands (mostly CO on transition metals, and amines and ethers on group 13), ωB97M-V is off by a mean of 13 kJ/mol (12%), and misses the marks that were set beforehand.", "check_of_the_search": "Of 139 random reactions that were searched again, with 2.5 times the effort and other random starts, 0 of 263 species and 2 of 32 saddles came out over 4 kJ/mol lower. The largest fall in a barrier was 41 kJ/mol (13%). The reaction enthalpies moved by a mean of 0.1 kJ/mol (0.04%). That leaves out 1 whose repeat hadn't ended.", "products_less_reactants": {"enthalpy_at_298_K_kJ_per_mol": {"ωB97M-V": 59.6, "PBE0-D3(BJ)": 66.8, "r²SCAN-D4": 58.0, "ωB97M(2)": 64.6, "CCSD(T)": 61.2}, "agreement": "The 5 values agree on its sign. They span 9 kJ/mol, or 15% of ωB97M-V's.", "its_parts_kJ_per_mol": {"ωB97M-V electronic energy": 68.0, "spin–orbit shift": -0.5, "PBE0-D3(BJ) zero-point energy": -8.6, "heating to 298 K": 0.8}, "PBE0-D3(BJ)_entropy_at_298_K_J_per_mol_K": 137, "ωB97M-V_Gibbs_energy_at_1_bar_kJ_per_mol": {"298 K": 19, "500 K": -10, "700 K": -37}, "D3(BJ)_dispersion's_part_of_PBE0's_value_kJ_per_mol": 18.0}, "the_broken_bond_in_PBE0-D3(BJ)": {"ligand": "PH3", "distances_Å": {"Ta–P": 2.703}, "bond_order": 0.45, "relaxed_force_constant_N_per_m": 81, "ligand's_intrinsic_charge_e": 0.27, "ligand's_Bader_charge_e": 0.16, "electronic_energy_to_part_the_unrelaxed_fragments_kJ_per_mol": 112, "their_relaxation_afterwards_kJ_per_mol": {"the rest": -28, "the ligand": -9}}, "ceilings_on_the_rate": {"method": "A rough ceiling, as no path was searched: the equilibrium constant, times the rate at which the two products would rejoin if every collision of hard spheres 5 Å across did so, and at most kT/h. A barrier to rejoining, a change of spin or the need to line up makes the real rate lower, perhaps by powers of ten. It's the forward rate alone, in the high-pressure limit, so a small molecule at a reactor's pressure can be far slower, and a surface far faster. The rates aren't checked against measurements, and an error of 10 kJ/mol changes one 8-fold at 300 °C. The methods share their entropies, whose error can be tenfold too, and isn't in the spread.", "200 °C": {"log10_of_the_rate_per_s": {"ωB97M-V": 10.5, "PBE0-D3(BJ)": 9.7, "r²SCAN-D4": 10.7, "ωB97M(2)": 9.9, "CCSD(T)": 10.3}, "spread_across_methods_in_powers_of_ten": 1.0, "in_ωB97M-V": {"set_by": "the products' parting", "ΔH_kJ_per_mol": 57, "log10_of_the_prefactor_of_exp(−ΔH/RT)_per_s": 16.8}}, "300 °C": {"log10_of_the_rate_per_s": {"ωB97M-V": 11.6, "PBE0-D3(BJ)": 10.9, "r²SCAN-D4": 11.7, "ωB97M(2)": 11.1, "CCSD(T)": 11.5}, "spread_across_methods_in_powers_of_ten": 0.8, "in_ωB97M-V": {"set_by": "the products' parting", "ΔH_kJ_per_mol": 56, "log10_of_the_prefactor_of_exp(−ΔH/RT)_per_s": 16.7}}, "400 °C": {"log10_of_the_rate_per_s": {"ωB97M-V": 12.4, "PBE0-D3(BJ)": 11.8, "r²SCAN-D4": 12.5, "ωB97M(2)": 12.0, "CCSD(T)": 12.2}, "spread_across_methods_in_powers_of_ten": 0.7, "in_ωB97M-V": {"set_by": "the products' parting", "ΔH_kJ_per_mol": 54, "log10_of_the_prefactor_of_exp(−ΔH/RT)_per_s": 16.6}}}, "species": [{"species": "TaCl5(PH3)", "name": "pentachloro(phosphine)tantalum", "formula": "H3Cl5PTa", "spin": "singlet", "starts_relaxed": {"by the learned potential": 32, "by DFT, until clearly higher": 1}, "in_PBE0-D3(BJ)": {"bonds_to_the_centre": [{"ligand": "Cl", "count": 3, "distances_Å": {"Ta–Cl": 2.321}, "bond_order": 0.94, "relaxed_force_constant_N_per_m": 208, "ligand's_intrinsic_charge_e": -0.31}, {"ligand": "Cl", "count": 1, "distances_Å": {"Ta–Cl": 2.335}, "bond_order": 0.9, "relaxed_force_constant_N_per_m": 192, "ligand's_intrinsic_charge_e": -0.32}, {"ligand": "Cl", "count": 1, "distances_Å": {"Ta–Cl": 2.269}, "bond_order": 1.04, "relaxed_force_constant_N_per_m": 269, "ligand's_intrinsic_charge_e": -0.23}, {"ligand": "PH3", "count": 1, "distances_Å": {"Ta–P": 2.703}, "bond_order": 0.45, "relaxed_force_constant_N_per_m": 81, "ligand's_intrinsic_charge_e": 0.27}], "angles_degrees": {"Cl–Ta–Cl": [89, 98, 99, 162, 163], "Cl–Ta–P": [78, 81, 82, 84, 177]}, "centre's_charge_e": {"intrinsic": 1.22, "Bader": 2.6}, "dipole_moment_D": 3.81, "highest_filled_level_eV": -8.54, "orbital_gap_eV": 5.24, "zero_point_energy_kJ_per_mol": 88.7, "entropy_at_298_K_J_per_mol_K": 472, "strongest_harmonic_infrared_bands_[cm⁻¹,km/mol]": [[356, 304], [377, 39], [398, 76], [984, 83], [2475, 17]], "atoms_Å": "Ta 0.000 0.000 0.000; Cl 1.817 1.322 0.580; Cl 1.489 -1.702 -0.558; Cl -1.644 -1.097 -1.242; Cl -0.593 -0.734 2.063; Cl -1.303 1.923 -0.077; P 0.623 0.766 -2.516; H 1.791 1.518 -2.745; H 0.805 -0.272 -3.446; H -0.321 1.555 -3.198"}}, {"species": "TaCl5", "name": "tantalum pentachloride", "formula": "Cl5Ta", "spin": "singlet", "starts_relaxed": {"by the learned potential": 16, "by DFT, until clearly higher": 3}, "in_PBE0-D3(BJ)": {"bonds_to_the_centre": [{"ligand": "Cl", "count": 3, "distances_Å": {"Ta–Cl": 2.264}, "bond_order": 1.07, "relaxed_force_constant_N_per_m": 247, "ligand's_intrinsic_charge_e": -0.23}, {"ligand": "Cl", "count": 2, "distances_Å": {"Ta–Cl": 2.313}, "bond_order": 0.95, "relaxed_force_constant_N_per_m": 227, "ligand's_intrinsic_charge_e": -0.3}], "angles_degrees": {"Cl–Ta–Cl": [90, 120, 180]}, "centre's_charge_e": {"intrinsic": 1.3, "Bader": 2.6}, "dipole_moment_D": 0.01, "highest_filled_level_eV": -9.15, "orbital_gap_eV": 5.49, "zero_point_energy_kJ_per_mol": 17.2, "entropy_at_298_K_J_per_mol_K": 399, "strongest_harmonic_infrared_bands_[cm⁻¹,km/mol]": [[140, 9], [166, 10], [371, 182], [409, 194]], "atoms_Å": "Ta 0.000 0.000 0.000; Cl -1.525 -1.192 -1.175; Cl 1.696 -1.302 -0.883; Cl 0.947 1.844 -0.910; Cl -1.696 1.304 0.880; Cl 0.581 -0.656 2.087"}}, {"species": "PH3", "name": "phosphine", "formula": "H3P", "smiles": "P", "spin": "singlet"}], "run_times": ["search over shapes, conformers and spins, with the learned potential OrbMol-v2, 3 runs (4 to 10 atoms): 8 to 28 s each on 4 vCPUs (AMD EPYC, Intel Xeon).", "PBE0-D3(BJ) relaxations and vibrations, in the DFT code (10 atoms): 374 s on 8 vCPUs (AMD EPYC).", "single points in four functionals, with PBE0's charges and bond orders, in the DFT code (10 atoms): 126 s on 8 vCPUs (AMD EPYC).", "PBE0-D3(BJ) relaxations and vibrations, in the DFT code, 2 runs (4 to 6 atoms): 8 to 386 s each on 4 vCPUs (AMD EPYC).", "single points in four functionals, with PBE0's charges and bond orders, in the DFT code, 2 runs (4 to 6 atoms): 8 to 61 s each on 4 vCPUs (AMD EPYC).", "PBE0 single points without and with spin–orbit coupling, in the DFT code, 3 runs (4 to 10 atoms): 3 to 25 s each on 4 vCPUs (AMD EPYC).", "CCSD(T) in a triple-zeta basis, and MP2 in a quadruple-zeta one, in the DFT code, 2 runs (6 to 10 atoms): 49 to 252 s each on 16 vCPUs (AMD EPYC).", "CCSD(T) in a triple-zeta basis, and MP2 in a quadruple-zeta one, in the DFT code (4 atoms): 4 s on 4 vCPUs (AMD EPYC).", "PBE0-D3(BJ) single points of the two unrelaxed fragments, in the DFT code (6 atoms): 32 s on 4 vCPUs (AMD EPYC)."]}